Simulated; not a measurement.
{"formula": "UIr3", "space_group": "Pm-3m", "property": "magnetic ground state among collinear orders", "method": {"name": "r²SCAN", "program": "dft", "known_error": "On compounds of Ce, Yb and the actinides in our tests, it told rightly whether a magnet has a net moment or is an antiferromagnet in 29 of 41, and gave moments to 30 of 43 that have no magnetic order."}, "notes": ["The moments are spins alone, and a site's is that within a sphere whose radius is about 0.4 of its atom's shortest bond.", "The values with spin–orbit coupling rest on a further run, with no atom moved and the spins started along c. All the others leave it out.", "The polarisation is averaged over about 0.1 eV.", "A partly filled 5f shell has several states in r²SCAN, and a calculation can end in one that is up to 0.1 eV per atom above the lowest, with another gap and another ranking of the magnetic orders. In our tests, r²SCAN's volumes for metals with moments on uranium ran from 4% too small to 7% too large.", "The moments on uranium are the spins alone, without the orbital moment, which opposes the spin and is usually as large or larger. The real moments on uranium, and their order, may be quite different, and in many such metals they vanish.", "DFT can miss strong correlation in the 5f bands of uranium, so the real states at the Fermi level may be quite different.", "r²SCAN can give a metal moments that are too large, or that the real one lacks, and can choose the wrong order."], "caution": "Some of these results are doubtful; see the notes after them.", "structure": {"cell": {"a": 4.029}, "sites": [["U", "1a", 0, 0, 0], ["Ir", "3c", 0, 0.5, 0.5]], "relaxed_in": "r²SCAN", "starting_structure": "a measured one from the Crystallography Open Database"}, "values": {"magnetic_order": "ferromagnetic", "kind_of_order_is_decided_in_this_method": false, "net_moment_μB_per_formula_unit": 0.52, "magnetisation_T": 0.093, "site_moments_μB": {"U": 0.79, "Ir": -0.12}, "spin_polarisation_at_fermi_level_percent": 45, "with_spin_orbit": {"sizes_of_spin_moments_μB": {"U": 0.42}, "net_spin_moment_μB_per_formula_unit": 0.27}, "without_it_on_the_same_k_points": {"sizes_of_spin_moments_μB": {"U": 0.8}, "net_spin_moment_μB_per_formula_unit": 0.52}, "list_of_orders": [{"order": "parallel spins", "energy_meV_per_magnetic_atom": 0}, {"order": "spins opposed in all of the U–U pairs at 4.03 Å", "energy_meV_per_magnetic_atom": 3.8}, {"order": "no moments", "energy_meV_per_magnetic_atom": 22}, {"order": "spins opposed in 1/6 of the U–U pairs at 4.03 Å (0.5 μB on U)", "energy_meV_per_magnetic_atom": 28}]}, "measured": ["Measurements find no magnetic order, from the magnetic susceptibility (quoted by Arko et al., 1975)."], "ground_state": {"method": "r²SCAN", "program": "dft", "energy_above_hull_meV_per_atom": 0}, "notes_on_the_results": {"notes": ["By their coarse meshes of k-points, the list's energies can be several meV off.", "The magnetic order is undecided, since the lowest states are too close to rank with confidence. One of them has opposed spins and no net moment, and the values are for another.", "This is the lowest state found from six collinear starts. The list's distances and energies, per U, are from rougher runs with fewer k-points, on the structure relaxed from parallel spins. With the full k-points, and relaxed only where that promised a gain, the best other state lies 2.4 meV per U higher."]}}